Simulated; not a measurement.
{"formula": "Cr2VMoO6", "space_group": "R3", "property": "lattice thermal conductivity", "of": {"temperature_K": 600}, "method": {"name": "the phonons' Boltzmann equation with three-phonon, four-phonon and isotope scattering but none by spins, and wave-like tunnelling between branches, on forces from r²SCAN+U", "program": "Our DFT code, phono3py 4.13 and FourPhonon 1.3, with our own scripts for the force constants", "known_error": "In our test of r²SCAN near 300 K on 44 crystals that are bonded in three dimensions, it lay typically 13% above single crystals' measured values and 50% above polycrystals', and one in ten was off by a factor of 2. None of those was a metal or a magnet, or held hydrogen."}, "notes": ["Cr and Mo are ordered here on sites with like surroundings, over which a real sample may mix them at random. The conductivity is the ordered model's. Scattering by disorder is left out, so the disordered alloy's may be several times lower, above all where it mixes unlike masses.", "The conductivity is a mean over directions, for the perfect lattice as it is at 0 K, whether or not that survives to this temperature.", "The force constants were fitted to the forces in 142 randomly displaced supercells, with Born charges found by perturbation theory in our DFT code with PBEsol+U, on the crystal as relaxed in that, with a U of 2.8 eV on Cr, 4.38 eV on Mo and 2.4 eV on V.", "The forces are those of the ferrimagnetic state that was calculated, at 0 K. Heat that the spins carry is left out, and so is their scattering of phonons. That scattering would lower the lattice's part, above all where the spins are disordered. In our test at 300 K, MnF₂, MnO and MnTe, and NiO and Fe₂O₃ with a U, came out at 0.7 to 1.4 times their measured conductivities, but Cr₂O₃ at 3.4 times.", "The strongest bonds set the cubic forces' share, which says little of a loosely held atom.", "The carriers' medians are weighted by the heat that each mode carries, and that of the free path needn't be the product of the other two. These medians follow whichever modes still carry the heat, so more scattering can raise them.", "Branches are counted from the lowest at each wavevector.", "The phonons' mesh has 1,089 wavevectors, and a listed mode's share of the heat is that of all its equivalent wavevectors together. The modes nearest Γ also stand for the longer waves that the mesh misses, so their shares, and those of the lowest frequencies, depend on the mesh.", "Tunnelling between branches is in the conductivity, and is left out of the shares of the heat and of the medians.", "An element's sites are numbered in the order in which the structure lists them.", "The heat capacity and the diffusivity too are the vibrations' alone.", "Wavevectors q are in the reciprocal axes of the conventional cell.", "The remaining notes are on the crystal's structure and ground state.", "In r²SCAN+U, our DFT code puts Mo₂O₃, of which our lists have no measured sample, 0.2 eV per Mo below a mixture of Mo and MoO₂, with the metal at its fitted energy. VASP, whose U acts on other orbitals, puts it 0.1 eV above. So the energy of a reaction in which trivalent Mo changes its valence is unsure by a few tenths of an eV per Mo, which can bear on the energy above the hull.", "The gap in r²SCAN+U may be too narrow, but a U on Mo or W can also open a gap in a crystal that is really a metal.", "r²SCAN+U can choose the wrong magnetic order, or give one to a crystal that really has none."], "values": {"conductivity_W_per_m_K": 7.7, "conductivity_by_axis_W_per_m_K": {"a": 7.6, "b": 7.6, "c": 7.8}, "isotopically_pure_conductivity_W_per_m_K": 7.8, "conductivity_in_100_nm_grains_W_per_m_K": 5.5, "frequency_below_which_heat_is_carried_in_100_nm_grains_cm-1": {"50%": 112, "90%": 270}, "percent_of_heat_by_the_lowest_three_branches_in_100_nm_grains": 76, "lattice_thermal_diffusivity_mm2_per_s": 2.1, "isochoric_heat_capacity_MJ_per_m3_K": 3.68, "heat_carriers": {"median_free_path_nm": 26, "median_speed_km_per_s": 3.8, "median_lifetime_ps": 5.8, "percent_of_heat_capacity_that_carries_half_the_heat": 0.78}, "frequency_below_which_heat_is_carried_cm-1": {"50%": 90, "90%": 245}, "percent_of_heat_by_frequency_cm-1": {"0 to 50": 15, "50 to 100": 40, "100 to 150": 25, "150 to 200": 6, "200 to 250": 6, "250 to 300": 4, "300 to 350": 3, "over 350": 3}, "percent_of_heat_by_branch": {"1": 29, "2": 23, "3": 31, "4": 2, "5": 1, "6": 1, "7 to 30": 12}, "modes_that_carry_the_most_heat": [{"branch": 3, "at": "q = (1/11, 0, 0)", "equivalent_wavevectors": 6, "frequency_cm-1": 53, "speed_km_per_s": 7.7, "lifetime_ps": 29, "percent_of_heat": 8.3}, {"branch": 3, "at": "q = (0, 0, 1/3)", "equivalent_wavevectors": 2, "frequency_cm-1": 59, "speed_km_per_s": 7.3, "lifetime_ps": 42, "percent_of_heat": 5.0}, {"branch": 2, "at": "q = (1/11, 0, 0)", "equivalent_wavevectors": 6, "frequency_cm-1": 31, "speed_km_per_s": 4.5, "lifetime_ps": 28, "percent_of_heat": 2.8}, {"branch": 1, "at": "q = (1/11, 0, 1/3)", "equivalent_wavevectors": 6, "frequency_cm-1": 37, "speed_km_per_s": 3.6, "lifetime_ps": 41, "percent_of_heat": 2.6}, {"branch": 3, "at": "q = (1/11, 0, 1/3)", "equivalent_wavevectors": 6, "frequency_cm-1": 82, "speed_km_per_s": 7.5, "lifetime_ps": 7.8, "percent_of_heat": 2.1}, {"branch": 1, "at": "q = (1/11, 0, 0)", "equivalent_wavevectors": 6, "frequency_cm-1": 26, "speed_km_per_s": 4.0, "lifetime_ps": 28, "percent_of_heat": 2.1}, {"branch": 3, "at": "q = (1/11, 1/11, 0)", "equivalent_wavevectors": 6, "frequency_cm-1": 91, "speed_km_per_s": 7.4, "lifetime_ps": 9.5, "percent_of_heat": 2.1}, {"branch": 1, "at": "q = (0, 1/11, 1/3)", "equivalent_wavevectors": 6, "frequency_cm-1": 37, "speed_km_per_s": 3.8, "lifetime_ps": 28, "percent_of_heat": 1.9}], "heat_capacity_weighted_anharmonic_linewidth_percent_of_frequency": 2.2, "cubic_forces_at_classical_thermal_displacements_percent_of_harmonic": 21, "four_phonon_percent_of_heat_carrying_phonons_scattering": 4, "tunnelling_percent_of_conductivity": 6}, "structure": {"cell": {"a": 5.077, "c": 13.95}, "sites": [["Cr", "3a", 0, 0, 0], ["Cr", "3a", 0, 0, 0.4994], ["V", "3a", 0, 0, 0.697], ["Mo", "3a", 0, 0, 0.1957], ["O", "9b", 0.0118, 0.3196, 0.0939], ["O", "9b", 0.0214, 0.7128, 0.598]], "relaxed_in": "r²SCAN+U (U = 1 eV on Cr, 1 eV on V and 2.7 eV on Mo)", "starting_structure": "a calculated one from the Alexandria database"}, "ground_state": {"method": "r²SCAN+U", "program": "our DFT code", "energy_above_hull_meV_per_atom": 22, "magnetic_order": "ferrimagnetic"}, "notes_on_the_results": {"notes": ["The conductivity would be 4% higher without four-phonon scattering, and unchanged in the relaxation-time approximation.", "Our own correction for the longest sound waves, which phono3py's mesh samples poorly, gives 12% of the conductivity.", "The grains' walls are taken to scatter every phonon. The conductivity in grains includes 0.47 W/(m K) of tunnelling, which was calculated again with the walls' scattering added to the modes' widths.", "Tunnelling isn't calculated again for the mean values without four-phonon scattering and with one isotope of each element, but is held at 0.47 W/(m K).", "By the fitted force constants, the lowest optical mode at Γ is 218 cm⁻¹, moving the atoms mostly along c, with 44% of its kinetic energy on Mo, 32% on Cr (28% on Cr2) and 19% on V; and the lowest mode of the waves that double the cell, at q = (0, 1/2, 1), is 123 cm⁻¹, with 37% of its kinetic energy on Mo, 24% on Cr (13% on Cr1 and 11% on Cr2), 23% on O (12% on O1 and 11% on O2) and 15% on V. A mode can be low because its atoms are heavy, so these shares needn't show which atom is held most loosely.", "A separate calculation of its harmonic spectrum, by frozen waves, found no imaginary mode at its own wavevectors."]}, "run_times": {"this_property": ["Drawing of randomly displaced supercells: 1 s on 4 vCPUs (AMD EPYC).", "Our DFT code, r²SCAN+U single point, 146 runs (spin-polarised): from 16 s (40 atoms, 12 k-points) to 4.8 min (50 atoms, 12 k-points) on 16 vCPUs, summing to 2.2 h.", "Our DFT code, PBEsol+U single point, 5 runs (10 atoms, spin-polarised): from 10 s (98 k-points) to 55 s (432 k-points) on 4 vCPUs (Intel Xeon), summing to 1.8 min.", "Our DFT code, PBEsol+U search for the lowest filling of the orbitals, 2 runs (10 atoms, 3×3×3 k-mesh, spin-polarised, light settings): 9 to 39 s each on 4 vCPUs (Intel Xeon).", "Our DFT code, PBEsol+U relaxation (10 atoms, 98 k-points, spin-polarised, 6 steps): 40 s on 4 vCPUs (Intel Xeon).", "Our DFT code, PBEsol+U single point with band energies (10 atoms, 432 k-points, bands at 94 k-points, spin-polarised): 15 s on 16 vCPUs (Intel Xeon).", "Our DFT code, PBEsol+U single point with band energies, 2 runs (10 atoms, 432 k-points, spin-polarised): 49 s (bands at 45 k-points) and 56 s (bands at 53 k-points) on 4 vCPUs (Intel Xeon).", "Our DFT code, PBEsol+U DFPT permittivity and Born charges with their ground state (10 atoms, 6×6×6 k-mesh, further k-points of its own for the field's response, spin-polarised): 47 s on 16 vCPUs (Intel Xeon).", "phono3py and FourPhonon, phonon Boltzmann transport with three-phonon scattering and randomly sampled four-phonon processes, after a fit of force constants to given forces (10 atoms, 1,089 three-phonon q-points): 4.4 min on 16 vCPUs (AMD EPYC).", "Together these used 37 vCPU-hours."]}}